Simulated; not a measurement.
{"formula": "Y12Ni6Te", "space_group": "Im-3", "property": "orbital make-up of the electronic states", "method": {"name": "r²SCAN, with Löwdin's projections of the states", "program": "our DFT code", "known_error": "In our tests on 61 crystals, our DFT code and VASP agreed within 0.05 eV on a centre and 1 point on a share nine times in ten, but another choice of orbitals often changes a share by 10 to 60% of itself, and typically moves a centre by 0.1 eV, or by 0.3 for an early metal's d and 0.7 for a metal's p."}, "notes": ["Our DFT code projects the states on free atoms' orbitals, made orthogonal by Löwdin's method, and our own script averages over energy, so counts and shares are approximate.", "A shell's centre is the mean energy of the middle 80% of its filled states, over all its element's atoms, and its marks are the means around their 10% and 90% points. Its count includes its share of the bonds, so a formally empty shell has one too.", "Energies are from the Fermi level, and states are counted down to −12 eV, or −17 for Y 4d, Te 5s and Te 5p. A shell may have gaps between its marks, so its centre is a mean and needn't be a level. Weight in a distant band can pull a mark far out, and the centre too.", "Densities of states are of both spins, and are converged to about 5%, except beside narrow peaks and in dips. Those at the Fermi level are averaged over about 0.1 eV, so beside a steep edge they take in its tail.", "The rest of the states lies in shells that aren't named, such as most elements' outer s, or in no orbital, as between the atoms. Most metals' empty p shells aren't projected on, so their neighbours' counts and shares take in part of that weight.", "The d shell of Y is wide enough to take in part of the neighbours' states, so its weight in the filled states and at the Fermi level can be too high.", "These states are calculated without spin–orbit coupling, which would split Te 5p."], "values": {"filled_shells": {"Y 4d": {"electrons_per_atom": 2.1, "centre_eV": -1.55, "lower_mark_eV": -3.5, "upper_mark_eV": -0.2}, "Ni 3d": {"electrons_per_atom": 8.9, "centre_eV": -2.0, "lower_mark_eV": -2.7, "upper_mark_eV": -1.1}, "Te 5s": {"electrons_per_atom": 1.7, "centre_eV": -12.49, "lower_mark_eV": -12.5, "upper_mark_eV": -11.2}, "Te 5p": {"electrons_per_atom": 4.6, "centre_eV": -4.3, "lower_mark_eV": -5.0, "upper_mark_eV": -2.3}}, "states_at_the_fermi_level_per_eV_per_atom": 0.91, "mean_states_per_eV_per_atom_in_ranges_from_the_fermi_level": {"−1.5 to 0 eV": 0.92, "−0.3 to 0 eV": 1.26, "0 to 0.3 eV": 0.41, "0 to 1.5 eV": 0.96}, "shares_at_the_fermi_level_percent": {"Y 4d": 65, "Ni 3d": 15, "Te 5p": 1, "the rest": 19}, "states_at_the_fermi_level_per_eV_per_atom_of_its_element": {"Y 4d": 0.93, "Ni 3d": 0.43, "Te 5s": 0.071, "Te 5p": 0.12}}, "structure": {"cell": {"a": 9.772}, "sites": [["Y", "24g", 0, 0.1888, 0.3094], ["Ni", "12e", 0.1234, 0, 0.5], ["Te", "2a", 0, 0, 0]], "relaxed_in": "r²SCAN", "starting_structure": "a calculated one from the Alexandria database"}, "ground_state": {"method": "r²SCAN", "program": "our DFT code", "energy_above_hull_meV_per_atom": 13, "magnetic_order": "none"}, "notes_on_the_results": {"notes": ["Within 1.5 eV of the Fermi level the density of states, per eV and atom and averaged over about 0.1 eV, is highest (1.85) at +0.95 eV. It stays above half of that from +0.73 to +1.13 eV. Within 1.5 eV of the Fermi level it is lowest (0.18) at +0.25 eV."]}, "run_times": {"this_property": ["Our DFT code, r²SCAN single point with density of states (19 atoms, 5×5×5 k-mesh, 10×10×10 k-mesh for the density of states): 30 s on 16 vCPUs (AMD EPYC)."]}}